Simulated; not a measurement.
{"formula": "CrFeB3", "space_group": "Cmcm", "property": "altermagnetism and spin splitting", "method": {"name": "r²SCAN", "program": "dft", "known_error": "Its classing of a given order agreed with a second analysis for all 137 antiferromagnets in our tests, so it is as sure as the calculated order and structure."}, "notes": ["In the calculated order, spins are opposed in all of the Fe–Fe pairs at 2.67 Å and in all of the Cr–Fe pairs at 2.74 Å. The real crystal's pattern can be another.", "The remaining notes are on the crystal's structure and ground state.", "r²SCAN puts the magnetic metals Cr, Fe and Co too low in energy beside many of their compounds, so one that has been made can seem unstable, most of all where that element is among its competing phases.", "r²SCAN can give a metal moments that are too large, or that the real one lacks, and can choose the wrong order."], "values": {"is_altermagnet": false, "largest_spin_moment_within_a_sphere_μB": 1.7}, "structure": {"cell": {"a": 3.018, "b": 17.555, "c": 2.958}, "sites": [["Cr", "4c", 0, 0.0718, 0.25], ["Fe", "4c", 0, 0.7966, 0.25], ["B", "4c", 0, 0.3786, 0.25], ["B", "4c", 0, 0.4753, 0.25], ["B", "4c", 0, 0.6765, 0.25]], "relaxed_in": "r²SCAN", "starting_structure": "a calculated one from the Open Quantum Materials Database"}, "ground_state": {"method": "r²SCAN", "program": "dft", "energy_above_hull_meV_per_atom": 9, "magnetic_order": "antiferromagnetic"}, "notes_on_the_results": {"notes": ["It isn't an altermagnet, since an inversion takes one spin's atoms to the other's, which makes the two spins' bands the same at every k-point. None of the orders that were searched is one."]}}